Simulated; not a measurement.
{"formula": "GeIr2Se5", "space_group": "P2/m", "property": "spin–orbit splittings at the band edges", "method": {"name": "r²SCAN with spin–orbit coupling", "program": "dft", "known_error": "In our tests on 11 semiconductors with no atom heavier than tellurium, r²SCAN's split-off energies were typically 5% under the measured ones (in Carrier and Wei, arXiv:cond-mat/0403409), while its gaps are usually too narrow, and its spin splittings have had only one test against measurement (Sakano et al., arXiv:1205.3005)."}, "notes": ["The bands, and so the gap, were made self-consistent with spin–orbit coupling, with no atom moved.", "The crystal has an inversion, which with time reversal keeps every level twofold, so no band's spins are split.", "Coordinates of k are in the reciprocal axes of the conventional cell."], "caution": "The crystal's structure or ground state is in some doubt; see the notes after the results.", "values": {"r²SCAN_gap_without_the_coupling_eV": 0.79, "r²SCAN_gap_with_the_coupling_eV": 0.81, "valence_top_at": "near k = (0, 0.44, 0.5)", "conduction_bottom_at": "zone-boundary point k = (0.5, 0.5, −0.5)", "valence_spin_splitting_meV": 0, "valence_spin_splitting_coefficient_α_eV_Å": 0, "conduction_spin_splitting_meV": 0, "conduction_spin_splitting_coefficient_α_eV_Å": 0}, "structure": {"cell": {"a": 7.665, "b": 3.703, "c": 12.342, "beta": 102.93}, "sites": [["Ge", "2m", 0.1674, 0, 0.3343], ["Ir", "2m", 0.2545, 0, 0.1553], ["Ir", "2n", 0.248, 0.5, 0.844], ["Se", "2m", 0.1626, 0, 0.7049], ["Se", "2m", 0.3357, 0, 0.9733], ["Se", "2n", 0.0459, 0.5, 0.1067], ["Se", "2n", 0.2415, 0.5, 0.4586], ["Se", "2n", 0.4719, 0.5, 0.2308]], "relaxed_in": "r²SCAN+rVV10", "starting_structure": "a guess, made by putting other elements into another crystal's structure, and relaxing or resizing it with learned potentials"}, "ground_state": {"method": "r²SCAN+rVV10", "program": "dft", "energy_above_hull_meV_per_atom": 0, "magnetic_order": "none"}, "notes_on_the_results": {"notes": ["Without the coupling, neither edge is a threefold level that lies clear of the other bands, so no split-off energy is given.", "The remaining notes are on the crystal's structure and ground state.", "At its size, the gap in r²SCAN+rVV10 is typically 20 to 40% too narrow, by our tests, and can be under half the real one."]}, "run_times": {"this_property": ["r²SCAN single point (16 atoms, 30 k-points): 17 s on 4 vCPUs (AMD EPYC).", "r²SCAN single point (16 atoms, 120 k-points): 12 s on 16 vCPUs (AMD EPYC).", "r²SCAN single point with band energies, 2 runs (16 atoms, 70 k-points): 15 s (bands at 45 k-points) and 24 s (bands at 130 k-points) on 16 vCPUs (AMD EPYC).", "r²SCAN+SOC single point with band energies (16 atoms, 48 k-points, with a search for the band edges over many further k-points): 35 s on 16 vCPUs (AMD EPYC).", "Together these used 24 vCPU-minutes."]}}